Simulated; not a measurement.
{"defect": "interstitial H", "place": "5.4 Å into the amorphous SiO₂ from interface 1, strained Si₀.₅Ge₀.₅(001) under SiO₂", "stack": "SiO₂ on strained Si₀.₅Ge₀.₅(001)", "series": ["interstitial H in a stack of SiO₂ on strained Si₀.₅Ge₀.₅(001), by its depth at interface 2, strained Si₀.₅Ge₀.₅(001) under SiO₂"], "model": "The clean cell has 208 atoms and is 10.9 × 10.9 Å in the plane. It repeats 18 Å of Si₀.₅Ge₀.₅ and 12 Å of amorphous SiO₂, with no vacuum. In the plane the Si₀.₅Ge₀.₅ has r²SCAN's lattice constant of Si (a = 5.444 Å). The alloy is ordered, but its atoms that bond to the film's anions are all Si, and so are those that bear H. Its band edges are those of a 16-atom cell, which in r²SCAN lay within 0.06 eV (about 10% of the gap) of the mean of six random 64-atom ones. The film is one small, fully bonded network of about 2.2 g/cm³, which stands in for the glass. The channel's atoms with one, two and three bonds to O number 2, 5 and 2 at interface 1, and 2, 5 and 0 at interface 2. The cell has the bonds of a model of SiO₂ on Si(001). That is one of 48 networks that were annealed by switching bonds under a model of springs, with six H atoms on chosen sorts of site. The learned potential PET-MAD relaxed the lowest, and r²SCAN chose among eight for a low energy, a clean gap, a small field in the channel and a usual density. The cell was aged until 47 anneals and pushes with PET-MAD proposed nothing that r²SCAN put 0.01 eV lower. r²SCAN then relaxed its atoms and its period. A real interface has many local structures, and this is only one. The disorder of so small a cell leaves a built-in field of about 0.5 V/nm in the film, in HSE06, which shifts its levels with depth.", "method": "Plane-wave PAW DFT in our DFT code, with waves that fade out about a cutoff of 510 eV and end at 561, the one k-point (¼, ¼, ¼) and 0.01 eV of Gaussian smearing. The meta-GGA r²SCAN and the screened hybrid HSE06 each relaxed all the atoms, at a fixed lattice. The learned potential PET-MAD, which knows no charge, relaxed 74 starts near this site and proposed 32 forms. Rough neutral single points, and then the relaxed states' orbitals, suggested which charges could be stable with the Fermi level between about -1.7 and 2.4 eV on HSE06's scale below. No charge past ±4 was tried, nor past ±2 in a cell that differs from the clean one only by an O atom or an added H. r²SCAN relaxed the likeliest forms, and some that were built by rule, with the charge +1, 0 or −1. In each charge that it held, it also relaxed any new form among the lowest two that another learned potential found from those forms and 32 or more distortions. That search had two rounds, whose starts and forms are counted together, repeats included. The second had more and other distortions, and handed up to twice as many forms to r²SCAN. HSE06 relaxed the lowest of them and further starts, with the charge +1, 0 or −1. Each charge's lowest state was then solved again, in every functional, with a free spin and a search for lower electronic states. A charge counts only if it stays at the defect. Its periodic images are removed by this study's own solution of Komsa and Pasquarello's model, with a Gaussian charge and a fitted dipole between layers of calculated permittivity, lined up at the far atoms. As a check, HSE06 relaxed each state again in a cell of twice the area, without that search. A layer's band edges are calculated apart, in the same functional on a k-mesh, and lined up by the potential at its inner atoms. They are the bulk material's, and lack a thin layer's confinement, though a monolayer's are those of the lone sheet. A crystal's have r²SCAN's shift from spin–orbit coupling, which nothing else has, and a glass's lie in the tails of its bands. No energy has vibrations or temperature.", "known_errors": "Against 10 measured levels of dangling bonds at Si and SiC under SiO₂, HSE06 was 0.58 eV off on average (28% of the gap). That failed our check, as it did no better between like cases than predicting no change. On Si its +1/0 levels were on average 0.31 eV too low (28%), and its 0/−1 levels 0.13 eV too high (12%). On SiC those of a C adatom over a second-layer C, which may not be the measured centre, were 2.01 eV too high (62%). Against 46 measured levels of main-group defects in bulk crystals, placed in the middle of such stacks' channels, HSE06 gave a value for 43, and was 0.13 eV off on average (7% of the gap). That missed our marks, but beat predicting no change between like cases. Against 24 measured levels of transition metals placed likewise, HSE06 was 0.18 eV off on average (13% of the gap). That passed our check. Against 9 measured levels in insulators, which are less surely assigned, HSE06 gave a value for 7, and was 0.54 eV off on average (8% of the insulator's calculated gap), mostly too low. That missed our marks, but beat predicting no change between like cases. Against 36 measured valence offsets at insulators, HSE06 was 0.73 eV off on average (36% of their size), mostly too low. That missed our marks, but beat predicting no change between like cases. HSE06's isotropic hyperfine couplings were a median of 22% from 9 measured ones. That missed our marks, but beat predicting no change between like cases. This stack's HSE06 barrier for electrons from Si₀.₅Ge₀.₅ into amorphous SiO₂, as a mean over its interfaces, is 0.70 eV (23%) under one laboratory's measurement. A 4×4 k-mesh moved r²SCAN's formation energies of seven defects by up to 0.03 eV (about 1%) in a stack on Si that is 12 Å wide, and a Si vacancy's by 0.18 eV (about 5%) in one of 11 Å. The search for forms had one round unless the method says two, and it can miss a lower one, above all in a glass. After one round, a harder search put some charge over 0.1 eV lower in r²SCAN in 18 of 70 random defects, by 0.55 eV on average (19% of those formation energies) and up to 1.3. After two, a third round did so in 8 of 50 others, by 0.47 eV on average (23% of those formation energies) and up to 1.0. A state with fewer than two unpaired electrons had our DFT code's light search for lower electronic states, and its standard one lowered none of 180 such states. In 139 defects, VASP's r²SCAN levels on the same structures differed by 0.02 eV on average (0.8% of the first layer's HSE06 gap).", "notes": ["The defect may have further levels in its own layer's wider gap, since a charge whose orbital lies in the bands of Si₀.₅Ge₀.₅ can't be kept on it here.", "In charge +1 it lies 4.2 Å into the amorphous SiO₂ from interface 2, strained Si₀.₅Ge₀.₅(001) under SiO₂.", "In charge −1 it lies 5.1 Å into the amorphous SiO₂ from interface 2, strained Si₀.₅Ge₀.₅(001) under SiO₂.", "At a level outside the gap of Si₀.₅Ge₀.₅, one of the two charges would in time give its carrier to those bands. It stays at the defect here, since this thin cell's gap is wider or its own atoms hold it."], "conventions": "Edges, levels and orbitals count from each functional's own valence edge of Si₀.₅Ge₀.₅, where that layer comes nearest to the defect. A formation energy has the Fermi level there, and exchanges atoms with H₂ molecules. Atoms keep their numbers in the clean stack. The near atoms' places count from the defect's centre, with z across the layers. Each is at its periodic image nearest that, so a bond may cross the cell's edge. An IAO charge is an atom's charge in our DFT code's intrinsic atomic orbitals. A distortion includes any shift of whole layers against each other, which so small a cell can exaggerate.", "band_edges_eV": {"HSE06": {"Si₀.₅Ge₀.₅": {"valence": 0.0, "conduction": 0.74}, "amorphous SiO₂": {"valence": -4.32, "conduction": 3.16}}, "HISS": {"Si₀.₅Ge₀.₅": {"valence": 0.0, "conduction": 0.98}, "amorphous SiO₂": {"valence": -4.85, "conduction": 3.69}}, "TASK": {"Si₀.₅Ge₀.₅": {"valence": 0.0, "conduction": 0.72}, "amorphous SiO₂": {"valence": -4.11, "conduction": 4.39}}, "r²SCAN": {"Si₀.₅Ge₀.₅": {"valence": 0.0, "conduction": 0.42}, "amorphous SiO₂": {"valence": -3.69, "conduction": 2.67}}, "G₀W₀ from HSE06, in the bulk crystal, on HSE06's scale, with no like correction to the defect's levels": {"known_error": "G₀W₀'s edges aren't shown to be better than the hybrids'. It has no vertex terms or vibrations, its gap of Si is 1.41 eV, or 26% over the 1.12 measured at room temperature, and a start from r²SCAN made seven crystals' gaps 6 to 15% narrower.", "Si₀.₅Ge₀.₅": {"valence": -0.55, "conduction": 0.43}}}, "lowest held charges as the Fermi level rises through the gap of Si₀.₅Ge₀.₅": {"HSE06": ["+1", "−1"], "HISS": ["+1", "−1"], "TASK": ["+1", "−1"], "r²SCAN": ["+1", "−1"]}, "charge_transition_levels": [{"charges": "+1/0", "eV": {"HSE06": 0.96, "HISS": 1.06, "TASK": 0.26, "r²SCAN": 0.63}, "against Si₀.₅Ge₀.₅": {"over the conduction edge": ["HSE06", "HISS", "r²SCAN"], "in the gap": ["TASK"]}, "in_HSE06": {"both_charges_can_be_the_lowest": false, "mass_weighted_distortion_angstrom_root_u": 5.9, "note": "The two charges differ in their bonds, so the distortion and any relaxation energy include that rebonding, which may have a barrier.", "from the edges of Si₀.₅Ge₀.₅, eV": {"over_valence": 0.96, "under_conduction": -0.23}, "from the edges of amorphous SiO₂, eV": {"over_valence": 5.28, "under_conduction": 2.19}, "eV in a cell of twice the area": 0.95}}, {"charges": "+1/−1", "eV": {"HSE06": 0.44, "HISS": 0.62, "TASK": 0.04, "r²SCAN": 0.14}, "against Si₀.₅Ge₀.₅": {"in the gap": ["HSE06", "HISS", "TASK", "r²SCAN"]}, "in_HSE06": {"both_charges_can_be_the_lowest": true, "mass_weighted_distortion_angstrom_root_u": 9.7, "note": "The two charges differ in their bonds, so the distortion and any relaxation energy include that rebonding, which may have a barrier.", "from the edges of Si₀.₅Ge₀.₅, eV": {"over_valence": 0.44, "under_conduction": 0.3}, "from the edges of amorphous SiO₂, eV": {"over_valence": 4.75, "under_conduction": 2.72}, "eV in a cell of twice the area": 0.42}}, {"charges": "0/−1", "eV": {"HSE06": -0.09, "HISS": 0.17, "TASK": -0.18, "r²SCAN": -0.35}, "against Si₀.₅Ge₀.₅": {"under the valence edge": ["HSE06", "TASK", "r²SCAN"], "in the gap": ["HISS"]}, "in_HSE06": {"both_charges_can_be_the_lowest": false, "mass_weighted_distortion_angstrom_root_u": 8.6, "note": "The two charges differ in their bonds, so the distortion and any relaxation energy include that rebonding, which may have a barrier.", "from the edges of Si₀.₅Ge₀.₅, eV": {"over_valence": -0.09, "under_conduction": 0.83}, "from the edges of amorphous SiO₂, eV": {"over_valence": 4.23, "under_conduction": 3.25}, "eV in a cell of twice the area": -0.12}}], "U = E(q+1) + E(q−1) − 2E(q), in eV, by q": {"0": {"HSE06": -1.05, "HISS": -0.89, "TASK": -0.43, "r²SCAN": -0.99}}, "charge_states": [{"charge": "+1", "formation_energy_eV": {"HSE06": 1.33, "HISS": 1.21, "r²SCAN": 1.62}, "in_HSE06": {"net_spin_moment_mu_B": 0, "atoms": [{"atom": "H209", "bonds_angstrom": {"O180": 1.031}, "iao_charge": 0.41}], "new_bonds_angstrom": {"O180–H209": 1.03}, "largest_move_of_a_host_atom_angstrom": {"within 5 Å": 0.18, "beyond": 0.13}, "included_correction_for_periodic_images_eV": 0.14, "near_atoms_angstrom": {"O114": [2.49, -1.47, -0.06], "O193": [-3.01, 0.37, -0.37], "O194": [-1.17, 1.57, 2.39], "H115": [2.86, -1.02, 0.7], "O166": [2.57, 0.7, -1.67], "Si124": [2.74, -0.92, -1.55], "O177": [1.63, -1.64, -2.45], "O149": [-1.24, -3.21, -0.1], "O147": [2.44, 2.44, 0.36], "O153": [-2.13, 2.73, 0.24], "O182": [-2.75, -1.68, 1.39], "Si137": [-2.88, 1.91, -0.93], "Si118": [-1.26, 2.98, 1.58], "O176": [0.19, 3.46, 1.16], "O150": [-0.57, -2.78, 2.37], "Si141": [-1.82, -3.03, 1.38], "O180": [-4.66, 0.01, 1.68], "H209": [-4.43, -0.13, 2.68]}}, "change of HSE06's formation energy in a cell of twice the area, eV": 0.02, "higher_forms_without_the_electronic_search": {"r²SCAN": [{"eV_higher": 0.38, "net_spin_moment_mu_B": 0, "new_bonds_angstrom": {"O182–H209": 0.98}}, {"eV_higher": 0.44, "net_spin_moment_mu_B": 0, "new_bonds_angstrom": {"O150–H209": 0.98}}, {"eV_higher": 0.48, "net_spin_moment_mu_B": 0, "new_bonds_angstrom": {"O194–H209": 0.98}}, {"eV_higher": 0.56, "net_spin_moment_mu_B": 0, "new_bonds_angstrom": {"O165–H209": 1.0}}]}}, {"charge": "0", "formation_energy_eV": {"HSE06": 2.29, "HISS": 2.28, "r²SCAN": 2.25}, "in_HSE06": {"net_spin_moment_mu_B": 1, "atoms": [{"atom": "H209", "bonds_angstrom": {}, "iao_charge": 0.01}], "largest_move_of_a_host_atom_angstrom": {"within 5 Å": 0.05, "beyond": 0.02}, "hirshfeld_spins": {"H209": 0.86}, "hyperfine_couplings_MHz": [{"atom": "H209", "isotope": "H-1", "isotropic": 1455.5, "principal_values": [1454.8, 1455.6, 1456.0]}, {"atom": "O114", "isotope": "O-17", "isotropic": -5.0, "principal_values": [-8.4, -3.3, -3.2]}, {"atom": "O193", "isotope": "O-17", "isotropic": -4.8, "principal_values": [-7.3, -3.6, -3.5]}, {"atom": "Si124", "isotope": "Si-29", "isotropic": 0.5, "principal_values": [-0.3, 0.9, 0.9]}], "included_correction_for_periodic_images_eV": 0.0, "near_atoms_angstrom": {"H209": [0.0, 0.0, 0.0], "O114": [2.56, -1.45, -0.04], "O193": [-2.93, 0.31, -0.47], "O194": [-1.16, 1.58, 2.43], "O166": [2.59, 0.72, -1.69], "H115": [2.99, -1.02, 0.7], "Si124": [2.79, -0.9, -1.54], "O177": [1.67, -1.64, -2.43], "O147": [2.33, 2.45, 0.32], "O182": [-2.69, -1.7, 1.32], "O153": [-2.16, 2.7, 0.26], "O149": [-1.16, -3.31, -0.05], "Si137": [-2.87, 1.86, -0.93], "Si118": [-1.3, 2.97, 1.61], "O176": [0.13, 3.51, 1.18], "O150": [-0.58, -2.8, 2.41], "Si141": [-1.81, -3.05, 1.39]}}, "change of HSE06's formation energy in a cell of twice the area, eV": 0.0}, {"charge": "−1", "formation_energy_eV": {"HSE06": 2.2, "HISS": 2.45, "r²SCAN": 1.9}, "in_HSE06": {"net_spin_moment_mu_B": 0, "atoms": [{"atom": "H209", "bonds_angstrom": {"Si136": 1.51}, "iao_charge": -0.27}], "new_bonds_angstrom": {"Si136–H209": 1.51}, "largest_move_of_a_host_atom_angstrom": {"within 5 Å": 1.14, "beyond": 0.32}, "localised_orbitals": [{"eV": -2.13, "spin": "both", "filling": 1.0, "share_on_the_near_atoms": 0.69, "largest_shares": {"H209": 0.27, "O150": 0.17, "O162": 0.16}}], "included_correction_for_periodic_images_eV": 0.12, "near_atoms_angstrom": {"H115": [2.04, -1.65, 0.57], "H209": [0.86, -2.25, 1.85], "O166": [2.52, 0.66, -1.62], "O194": [-1.12, 1.62, 2.35], "O193": [-3.06, 0.32, -0.46], "O114": [2.82, -1.51, 0.01], "O177": [1.52, -1.64, -2.28], "Si124": [2.75, -0.95, -1.49], "O147": [2.27, 2.46, 0.31], "O153": [-2.17, 2.71, 0.2], "O182": [-2.8, -1.74, 1.21], "Si137": [-2.94, 1.86, -0.93], "O149": [-1.2, -3.42, 0.08], "Si118": [-1.32, 3.01, 1.55], "O176": [0.1, 3.61, 1.13], "Si136": [0.32, -2.09, 3.25], "Si141": [-2.0, -3.12, 1.48], "O150": [-1.08, -2.97, 2.74]}}, "change of HSE06's formation energy in a cell of twice the area, eV": -0.03, "higher_forms_without_the_electronic_search": {"HSE06": [{"eV_higher": 0.24, "net_spin_moment_mu_B": 0, "new_bonds_angstrom": {"H115–H209": 0.75}, "broken_bonds_angstrom": {"O114–H115": 2.23}}], "r²SCAN": [{"eV_higher": 0.12, "net_spin_moment_mu_B": 0, "new_bonds_angstrom": {"H115–H209": 0.75}, "broken_bonds_angstrom": {"O114–H115": 2.23}}, {"eV_higher": 0.26, "net_spin_moment_mu_B": 0, "new_bonds_angstrom": {"Si116–H209": 1.5}}, {"eV_higher": 0.49, "net_spin_moment_mu_B": 0, "new_bonds_angstrom": {"Si132–H209": 1.49}}, {"eV_higher": 0.53, "net_spin_moment_mu_B": 0, "new_bonds_angstrom": {"Si118–H209": 1.53}}, {"eV_higher": 0.79, "net_spin_moment_mu_B": 0, "new_bonds_angstrom": {"Si141–H209": 1.53}}]}}], "agreement_of_the_functionals": {"formation_energies_of_one_sign": "3 of 3"}, "run_times": ["r²SCAN relaxation in our DFT code, 25 runs (208 to 209 atoms): 57 to 591 s each on 16 vCPUs (AMD EPYC, AMD EPYC 9755, Intel Xeon, Intel Xeon 6975P-C).", "search of the defect's forms with the learned potential PET-MAD, 2 runs (209 atoms): 496 to 589 s each on 16 vCPUs (AMD EPYC).", "r²SCAN single point with a search for lower states in our DFT code, 4 runs (208 to 209 atoms): 113 to 579 s each on 16 vCPUs (AMD EPYC, AMD EPYC 9755, Intel Xeon 6975P-C, Intel Xeon Platinum 8259CL).", "r²SCAN rough single points on the proposed forms in our DFT code, 8 runs (209 atoms): 94 to 610 s each on 16 vCPUs (AMD EPYC, Intel Xeon, Intel Xeon 6975P-C).", "relaxations with a learned potential, and not DFT, 6 runs (209 atoms): 6 to 10 s each on one shared H100.", "HSE06 relaxation in our DFT code, 5 runs (208 to 209 atoms): 261 to 2,165 s each on 16 vCPUs (AMD EPYC, AMD EPYC 9755, Intel Xeon).", "HSE06 single point with a search for lower states in our DFT code (208 atoms): 31 s on one H200.", "HSE06 single point with a search for lower states in our DFT code, 3 runs (209 atoms): 479 to 633 s each on 32 vCPUs (AMD EPYC).", "HISS single point with a search for lower states in our DFT code, 3 runs (209 atoms): 601 to 1,299 s each on 32 vCPUs (AMD EPYC, AMD EPYC 9755, Intel Xeon).", "HISS single point with a search for lower states in our DFT code (208 atoms): 64 s on one H100.", "TASK single point with a search for lower states in our DFT code, 4 runs (208 to 209 atoms): 99 to 302 s each on 16 vCPUs (AMD EPYC, AMD EPYC 9755, Intel Xeon Platinum 8488C).", "HSE06 relaxation in our DFT code (416 atoms): 37 s on one H200.", "HSE06 relaxation in our DFT code, 3 runs (417 atoms): 41 to 61 s each on one H100."]}